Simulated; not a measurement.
{"material": "amorphous Al₆₂Zr₂₄Hf₁₄ oxide", "family": "amorphous high-κ oxides", "design": {"base": "Al", "second": "Zr", "second_percent": 24, "third": "Hf", "third_percent": 14, "fourth": null, "fourth_percent": 0, "nitrogen": 0}, "nominal_atomic_percent": {"Al": 23.05, "Hf": 5.2, "O": 62.83, "Zr": 8.92}, "method": "One cell of this glass, which learned potentials quenched from the melt and DFT then relaxed. One cell's values scatter about the glass's. Springs kept the hot anions from pairing. So fast a quench leaves more disorder than a real glass has, and the composition may really crystallise or unmix. VASP then calculated the cells in r²SCAN+rVV10 at one k-point, without spin. A cell counts as relaxed if no force is over 0.15 eV/Å. A learned potential proposes how the ions follow a strain or a field, and directions in which it slides are pinned. That can leave one cell's modulus a fifth too high. The moduli are Voigt's averages, an upper bound. Neighbours are counted within 1.32 times the cation's usual distance to its three nearest anions, and their means are over the cations. The mean bond length averages each kind of bond's median. The formation energy is from the elements' crystals and molecules, whose runs had their own cutoff and k-meshes, with no correction. The electrons' responses are plain r²SCAN's. The spectrum is of independent electrons on a finer mesh, with the empty bands raised by HSE06's shift. Tauc's line is fitted where α is 30,000 to 200,000 per cm, and no gap is given where it ends well below the cells' lowest transitions. The index is at 633 nm, from ε∞ in a finite field, with that spectrum's dispersion.", "check_against_measurements": {"summary": "Against measurements on dense films and bulk glasses of oxides and oxynitrides, this method's mean error, and its root-mean-square error in a change, were: density 1% low and 5% (45 cases); Young's modulus 18% low and 21% (29 cases); index 1% high and 3% (34 cases); dielectric constant κ 3% low and 37% (76 cases); Tauc gap 13% low and 23% (31 cases, and 1 with no value). Over amorphous materials of all sorts, they were 1% high and 2% for 50 bond lengths, and 1% high and 13% for 53 coordination numbers. No formation energy or thermal conductivity was compared.", "properties": {"density": {"bar": "met", "least_change_taken_as_resolved": "12%"}, "Young's modulus": {"bar": "missed, with an error in a change of 21% (23% among films), against a bar of 11% and 64% for predicting no change", "least_change_taken_as_resolved": "26%"}, "refractive index": {"bar": "missed, with an error in a change of 4.1% among films, against a bar of 3.5% and 19% for predicting no change", "least_change_taken_as_resolved": "7%"}, "dielectric constant κ": {"bar": "missed, with an error in a change of 37% (45% among films), against a bar of 15% and 90% for predicting no change", "least_change_taken_as_resolved": "57%"}, "Tauc gap": {"bar": "missed, with an error in a change of 23%, against a bar of 9% and 39% for predicting no change", "least_change_taken_as_resolved": "26%"}, "mean bond length": {"bar": "missed, with an error in a change of 2.7% among films, against a bar of 2% and 22% for predicting no change", "least_change_taken_as_resolved": "4%"}, "mean coordination number": {"bar": "missed, with an error in a change of 13% (15% among films), against a bar of 10% and 69% for predicting no change", "least_change_taken_as_resolved": "17%"}}}, "atoms_in_the_cell": {"Al": 22, "Hf": 5, "O": 61, "Zr": 9}, "density_g_per_cm3": 4.815, "youngs_modulus_gpa": 134.875, "mean_coordination": 5.194, "mean_bond_length_angstrom": 1.939, "formation_energy_ev_per_atom": -3.405, "static_dielectric_constant": 12.257, "refractive_index": 1.881, "tauc_gap_ev": 5.515, "bulk_modulus_gpa": 116.076, "shear_modulus_gpa": 51.623, "electronic_dielectric_constant": 3.454, "hse06_gap_between_levels_at_gamma_ev": 5.354, "failures": [], "structure_from_the_learned_potential": {"cubic_cell_side_angstrom": 10.433, "positions_angstrom": {"Al": [[5.711, 2.656, 7.869], [10.385, 5.996, 8.796], [6.926, 8.17, 7.202], [0.679, 8.006, 3.186], [8.23, 0.132, 0.941], [5.061, 10.403, 1.199], [9.15, 9.146, 8.426], [7.655, 4.788, 6.689], [4.707, 3.981, 10.428], [4.142, 8.332, 5.674], [1.359, 0.722, 7.157], [2.413, 6.209, 6.658], [4.782, 5.897, 8.004], [10.027, 9.804, 5.676], [2.451, 10.343, 9.793], [3.746, 8.023, 2.673], [7.526, 9.898, 4.034], [8.773, 7.358, 5.273], [5.268, 0.42, 6.038], [10.374, 8.178, 0.137], [2.089, 8.335, 8.091], [6.685, 0.519, 8.934]], "Hf": [[9.349, 3.037, 8.457], [2.211, 3.142, 8.761], [0.508, 2.111, 1.268], [7.799, 7.443, 2.098], [2.44, 0.436, 3.886]], "O": [[0.415, 1.824, 8.24], [8.959, 1.587, 1.537], [2.535, 8.0, 6.304], [3.568, 7.427, 8.7], [6.398, 0.727, 4.633], [6.691, 5.966, 2.828], [8.762, 3.28, 6.473], [8.831, 0.4, 4.845], [5.702, 8.997, 6.275], [0.642, 6.359, 0.045], [6.839, 2.705, 2.874], [6.163, 7.116, 8.416], [9.9, 8.038, 1.869], [5.081, 8.775, 1.834], [6.165, 4.486, 7.752], [0.605, 4.334, 8.492], [9.293, 3.401, 3.488], [3.442, 6.908, 1.322], [7.593, 8.097, 4.139], [10.244, 8.369, 4.654], [6.653, 3.936, 0.207], [1.447, 8.867, 9.902], [4.436, 2.836, 9.115], [2.954, 2.367, 4.216], [1.213, 6.314, 3.038], [2.774, 4.336, 10.283], [1.92, 1.548, 10.298], [1.023, 0.781, 2.528], [3.844, 10.137, 5.197], [4.346, 3.739, 1.666], [5.139, 2.453, 6.114], [5.434, 0.787, 7.785], [4.462, 6.419, 6.308], [8.478, 5.684, 1.011], [1.092, 3.84, 2.154], [8.663, 5.164, 8.304], [4.471, 7.502, 4.124], [3.246, 4.77, 7.617], [2.487, 2.185, 6.973], [7.413, 9.485, 8.427], [1.094, 0.38, 5.409], [6.777, 7.54, 0.381], [5.03, 5.638, 9.861], [1.096, 6.817, 7.753], [6.546, 0.467, 0.283], [1.819, 4.961, 5.478], [9.378, 7.519, 9.173], [4.06, 9.841, 10.276], [10.431, 9.886, 7.43], [9.341, 9.794, 10.223], [7.441, 2.097, 8.564], [2.24, 8.867, 3.071], [9.564, 3.352, 0.045], [4.479, 4.469, 4.279], [2.508, 10.129, 8.04], [8.644, 8.502, 6.619], [4.19, 0.888, 2.401], [7.299, 6.502, 6.152], [9.471, 5.835, 4.805], [7.672, 9.639, 2.29], [6.972, 4.217, 5.111]], "Zr": [[4.82, 2.716, 3.148], [7.223, 5.768, 9.758], [3.435, 3.547, 5.813], [0.404, 4.744, 4.047], [1.95, 5.494, 1.182], [7.941, 2.465, 4.681], [5.835, 5.933, 4.596], [4.738, 7.744, 10.313], [8.137, 3.663, 1.551]]}}, "structure_relaxed_by_dft": {"cubic_cell_side_angstrom": 10.423, "positions_angstrom": {"Al": [[5.71, 2.651, 7.856], [10.374, 5.99, 8.791], [6.928, 8.164, 7.193], [0.684, 7.995, 3.177], [8.226, 0.132, 0.946], [5.061, 10.398, 1.206], [9.15, 9.135, 8.425], [7.649, 4.784, 6.682], [4.702, 3.976, 10.423], [4.131, 8.338, 5.66], [1.374, 0.72, 7.146], [2.41, 6.214, 6.657], [4.77, 5.894, 7.999], [10.016, 9.782, 5.686], [2.447, 10.338, 9.789], [3.748, 8.017, 2.659], [7.511, 9.882, 4.033], [8.776, 7.349, 5.266], [5.26, 0.421, 6.028], [10.368, 8.163, 0.143], [2.077, 8.341, 8.076], [6.674, 0.514, 8.927]], "Hf": [[9.346, 3.036, 8.45], [2.211, 3.134, 8.752], [0.499, 2.114, 1.267], [7.78, 7.433, 2.094], [2.427, 0.444, 3.879]], "O": [[0.413, 1.816, 8.219], [8.938, 1.589, 1.546], [2.527, 8.002, 6.291], [3.564, 7.42, 8.673], [6.383, 0.723, 4.619], [6.635, 5.976, 2.809], [8.752, 3.276, 6.467], [8.815, 0.391, 4.86], [5.695, 8.984, 6.264], [0.644, 6.351, 0.046], [6.83, 2.712, 2.883], [6.156, 7.113, 8.405], [9.889, 8.027, 1.869], [5.091, 8.764, 1.827], [6.161, 4.484, 7.743], [0.605, 4.33, 8.486], [9.287, 3.389, 3.49], [3.443, 6.904, 1.312], [7.584, 8.078, 4.138], [10.239, 8.364, 4.642], [6.639, 3.93, 0.203], [1.447, 8.86, 9.892], [4.439, 2.833, 9.103], [2.935, 2.378, 4.22], [1.218, 6.304, 3.035], [2.777, 4.322, 10.272], [1.913, 1.55, 10.29], [1.0, 0.776, 2.532], [3.832, 10.136, 5.192], [4.344, 3.725, 1.668], [5.146, 2.45, 6.098], [5.433, 0.78, 7.77], [4.447, 6.398, 6.298], [8.467, 5.675, 1.021], [1.103, 3.832, 2.156], [8.66, 5.161, 8.297], [4.461, 7.505, 4.117], [3.238, 4.771, 7.625], [2.495, 2.188, 6.96], [7.412, 9.474, 8.417], [1.082, 0.388, 5.405], [6.774, 7.533, 0.369], [5.021, 5.634, 9.849], [1.09, 6.817, 7.745], [6.541, 0.468, 0.285], [1.818, 4.962, 5.482], [9.361, 7.507, 9.17], [4.059, 9.843, 10.271], [0.032, 9.849, 7.437], [9.333, 9.779, 10.22], [7.433, 2.095, 8.556], [2.242, 8.865, 3.049], [9.562, 3.336, 0.043], [4.476, 4.465, 4.267], [2.523, 10.13, 8.038], [8.65, 8.5, 6.61], [4.175, 0.875, 2.415], [7.305, 6.503, 6.16], [9.461, 5.832, 4.77], [7.666, 9.622, 2.289], [6.967, 4.226, 5.1]], "Zr": [[4.812, 2.705, 3.161], [7.211, 5.766, 9.743], [3.442, 3.567, 5.815], [0.419, 4.722, 4.043], [1.959, 5.485, 1.181], [7.938, 2.452, 4.685], [5.831, 5.936, 4.603], [4.736, 7.748, 10.289], [8.117, 3.656, 1.552]]}}, "run_times": ["melt and quench on the learned potential PET-MAD-S 1.6 (with VASP's single points, to correct its pressure), 6 runs (97 to 102 atoms): 9,178 to 10,288 s each on 4 vCPUs (AMD EPYC).", "r²SCAN+rVV10 relaxation in VASP, 6 runs (97 to 102 atoms): 210 to 543 s each on 16 vCPUs (AMD EPYC, Intel Xeon).", "r²SCAN response to a field in VASP, 4 runs (97 to 102 atoms): 740 to 2,430 s each on 16 vCPUs (AMD EPYC, Intel Xeon).", "r²SCAN+rVV10 force constants in VASP, 4 runs (97 to 102 atoms): 449 to 841 s each on 16 vCPUs (AMD EPYC, Intel Xeon).", "r²SCAN+rVV10 elastic constants in VASP, 6 runs (97 to 102 atoms): 661 to 1,125 s each on 16 vCPUs (AMD EPYC, Intel Xeon).", "HSE06 levels in VASP, 4 runs (97 to 102 atoms): 191 to 269 s each on 16 vCPUs (AMD EPYC).", "r²SCAN optical spectrum in VASP, 4 runs (97 to 102 atoms): 699 to 890 s each on 16 vCPUs (AMD EPYC)."]}